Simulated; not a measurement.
{"formula": "NiPS3", "space_group": "R-3", "property": "effective masses", "method": {"name": "r²SCAN+rVV10 without spin–orbit coupling or phonons, as the bare bands' conductivity masses, averaged over each edge's carriers at 300 K", "program": "The DFT code and BoltzTraP2 26.3.1"}, "notes": ["A carrier's mass is the harmonic mean over directions.", "The distance to the next band is the least at one k-point, among the states within 0.1 eV of the edge.", "The masses are averaged over magnetic domains.", "The moments are held in their order, which a real crystal may have lost at 300 K. Another order, even of nearly the same energy, can halve or double a heavy mass.", "The remaining notes are on the crystal's structure and ground state.", "Without a U, the gap in r²SCAN+rVV10 of a compound with moments on an open d shell can be several times too narrow.", "r²SCAN+rVV10 can choose the wrong magnetic order, or give one to a crystal that really has none."], "caution": "Some of these results are doubtful; see the notes after them.", "values": {"electron_mass_mₑ": 4.2, "electron_masses_by_direction_mₑ": {"in the ab plane": 3.1, "along c": 15}, "electron_density_of_states_mass_mₑ": 6.1, "effective_density_of_conduction_states_at_300_K_per_cm3": 3.8e+20, "distance_to_the_next_conduction_band_of_its_spin_eV": 0.03, "hole_mass_mₑ": 2.1, "hole_masses_by_direction_mₑ": {"in the ab plane": 1.7, "along c": 3.3}, "hole_density_of_states_mass_mₑ": 3.2, "effective_density_of_valence_states_at_300_K_per_cm3": 1.4e+20, "distance_to_the_next_valence_band_of_its_spin_eV": 0.01}, "structure": {"cell": {"a": 5.807, "c": 19.025}, "sites": [["Ni", "6c", 0, 0, 0.1666], ["P", "6c", 0, 0, 0.4431], ["S", "18f", 0.0001, 0.3424, 0.4198]], "relaxed_in": "r²SCAN+rVV10", "starting_structure": "a calculated one from the Open Quantum Materials Database"}, "ground_state": {"method": "r²SCAN+rVV10", "program": "dft", "energy_above_hull_meV_per_atom": 0, "magnetic_order": "antiferromagnetic"}, "notes_on_the_results": {"notes": ["The gap of these bands, 1.54 eV, is well under HSE06's, 2.93, but HSE06 can overstate the gaps of such compounds, so either may be the nearer.", "The magnetic cell is twice as large as the crystal's primitive cell. That folds the bands, so the next band can be the same one, brought from another wavevector."], "on_the_method": {"known_error": "We have no test on magnets or on bands as narrow as its electrons', whose masses depend strongly on the functional, and whose real carriers often hop as small polarons."}}, "run_times": {"this_property": ["r²SCAN+rVV10 single point with band energies, 6 runs (20 atoms, 120 k-points, spin-polarised): from 17 s (bands at 2 k-points) to 87 s (bands at 320 k-points) on 16 vCPUs (AMD EPYC), summing to 6.0 min.", "BoltzTraP2, band interpolation and Boltzmann transport (20 atoms, 16 bands, 592 irreducible k-points): 10 s on 4 vCPUs (AMD EPYC).", "Together these used 96 vCPU-minutes."]}}